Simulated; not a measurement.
{"formula": "Ba3NiSb2O9", "space_group": "P6_3/mmc", "property": "refractive index and optical absorption", "method": {"name": "r²SCAN+U by independent particles, moved to HSE06's gap, without excitons, local fields, phonons or spin–orbit coupling", "program": "dft", "known_error": "We have no test on magnets, and in our tests on 54 other crystals with direct gaps over 1.2 eV, it missed the refractive index measured below the gap by 3% on average."}, "notes": ["In a magnet one shift for all transitions is crude, and those within an ion's own shell, which colour many such crystals, are missing. If p, d or f levels of Sb form a band edge, spin–orbit coupling mixes them, which can brighten a weak or forbidden transition, though not one that parity forbids, and can shrink the spread between polarisations.", "The onsets share the error of HSE06's gap. In our tests on 44 magnetic insulators of 3d metals, HSE06 missed the measured gap, mostly an edge of absorption, by 0.7 eV on average, and was usually too wide.", "The remaining notes are on the crystal's structure and ground state.", "In our tests on oxides of divalent Mn or Ni, the gap in r²SCAN with a U was mostly too narrow, by up to 1.8 eV.", "r²SCAN+U can choose the wrong magnetic order, or give one to a crystal that really has none."], "caution": "Some of these results are doubtful; see the notes after them.", "values": {"refractive_index_at_long_wavelengths": 1.95, "electronic_permittivity": 3.82, "refractive_index_at_589_nm": 1.99, "refractive_index_at_589_nm_by_polarisation": {"across c": 1.99, "along c": 2.0}, "birefringence_at_long_wavelengths": 0.009, "birefringence_at_589_nm": 0.009, "abbe_number": 38, "onset_of_direct_absorption_at_1_per_μm_eV": 4.75, "onset_above_band_gap_eV": 0.38, "onset_of_direct_absorption_at_10_per_μm_eV": 5.08, "direct_absorption_at_589_nm_per_μm": 0, "efficiency_of_an_ideal_solar_cell_0.5_μm_thick_by_direct_absorption_percent": 0.0}, "structure": {"cell": {"a": 5.85, "c": 14.449}, "sites": [["Ba", "2b", 0, 0, 0.25], ["Ba", "4f", "1/3", "2/3", 0.0876], ["Ni", "2a", 0, 0, 0], ["Sb", "4f", "1/3", "2/3", 0.6513], ["O", "6h", 0.5183, 0.0366, 0.25], ["O", "12k", 0.1689, 0.3378, 0.5838]], "relaxed_in": "r²SCAN+U (U = 2.4 eV on Ni)", "starting_structure": "a calculated one from the Materials Project"}, "ground_state": {"method": "r²SCAN+U", "program": "dft", "energy_above_hull_meV_per_atom": 0, "magnetic_order": "antiferromagnetic"}, "notes_on_the_results": {"notes": ["Every transition is moved up by 0.89 eV, which makes the least direct gap 4.38 eV, as in HSE06. That is also its band gap.", "The transition across r²SCAN+U's least direct gap is forbidden or nearly so: its Kane energy 2|p|²/m is under 0.01 eV. The first transition at that point whose mean Kane energy is 1 eV or more lies 0.34 eV higher.", "Direct absorption that is under 1 per μm, but can still matter in a thick piece, begins at the least direct gap of 4.38 eV.", "Some polarisation reaches 1 per μm at 4.73 eV, and at 4.91 eV all of them do, a spread of 0.18 eV. By axis, it is first reached at 4.73 eV across c and 4.91 eV along c.", "Up to 11 eV, the mean ε₂, smoothed, has peaks of 2.0 at 5.9 eV and 5.1 at 8.9 eV.", "The order of its spins splits polarisations that the given structure makes alike, so the spread of the onsets is unsure, and the birefringence may owe something to that order.", "The remaining notes are on the crystal's structure and ground state.", "A non-collinear magnetic order, of which none was calculated, is likely to be lower."]}, "run_times": {"this_property": ["HSE06 single point with band energies (60 atoms, 6 k-points, bands at 5 k-points, spin-polarised): 76 s on 32 vCPUs (AMD EPYC).", "r²SCAN+U single point with independent-particle optics (60 atoms, 72 k-points, 261 empty bands, spin-polarised): 2.0 h on 32 vCPUs (AMD EPYC).", "r²SCAN+U single point with independent-particle optics (60 atoms, 72 k-points, 1 k-point for the optics, 174 empty bands, spin-polarised): 5.3 min on 16 vCPUs (AMD EPYC).", "Together these used 66 vCPU-hours."]}}